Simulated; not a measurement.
{"step": "CH3CH* → CH2CH* + H*", "face": "Mo(321)", "about": "Part of a network of reactions for the thermal atomic layer deposition of Mo on itself. The slab was cut from the crystal at rev-vdW-DF2's lattice (a = 3.149 Å), and is 8.2 Å thick, with its lowest 45% of atoms held. It has narrow (110) terraces, between close-packed steps. In rev-vdW-DF2's tests of this slab with Cl, CO and an adatom, a finer k-mesh than the energies' moved an energy of adsorption by up to 0.02 eV (0.9%), a wider cell (where the site was the same) by 0.010 eV (0.5%), and more held layers by 0.007 eV (0.4%), where the percentages are of those energies' mean size.", "method": "Plane-wave PAW DFT in our DFT code. rev-vdW-DF2 made the structures and vibrations, from starts that learned potentials proposed, and r²SCAN+rVV10, optB88-vdW and RPBE are single points on those structures. optB88-vdW is close kin to rev-vdW-DF2, so their agreement shows little, and RPBE has no dispersion, so it binds large fragments too weakly. A star marks what is adsorbed. Each fragment is alone in its cell on a clean face, where a film that grows is crowded and rough. Energies are electronic, with no zero-point energy unless they say so. The slab is Mo66, with its lowest 30 atoms held, in a cell of 1.11 nm² by 25 Å, with a dipole correction. Its k-mesh is 2×2 shifted for structures and 3×3 for energies, which are extrapolated from a Gaussian smearing of 0.2 eV. Each energy had a search for lower electronic states. rev-vdW-DF2's also tested for a magnet, and the other methods have spin only where it found one. Wavenumbers are with the slab held still, so by the reduced mass the stretch of a bond to one of its atoms is too low, by up to about half where that atom is much the lighter. Reactants and products are each at their lowest found, and apart, from runs that aren't among those timed here. Atoms count as bonded within 1.22 times the sum of their covalent radii plus 0.1 Å, and hollows of different stacking aren't told apart.", "search": "The learned potential PET-MAD began 18 scans and 40 guesses with the bonds half made, and refined the lowest, which it also tried at 24 other places. Another learned potential climbed from 32 copies of the lowest tops. DFT tried 4 of the lowest paths, and a lower one may exist. Moves between sites and conformers are taken to be faster than the step. One calculator jumped between all these structures, which is the likely cause of any warning on its trajectory's energy.", "known_errors": ["Against 15 barriers of small molecules on Ru, Rh, Ir and NiAl, derived from measurements (three are those of functionals that match molecular beams, one of them RPBE), the mean absolute error was 0.41 eV (46% of the mean size) in rev-vdW-DF2, 0.50 (55%) in r²SCAN+rVV10, 0.35 (39%) in optB88-vdW and 0.16 (18%) in RPBE. On average rev-vdW-DF2 put the 7 from the gas 0.56 eV (77%) too low, the 5 splittings on the surface 0.29 eV (31%) too low and the 3 recombinations 0.28 eV (22%) too high. In rev-vdW-DF2, 29 differences between them of over 0.2 eV (0.87 on average) were 58% off, and 86% had the right sign. So rev-vdW-DF2 missed our pass mark (0.2 eV and 25%, with differences under 50% off and 85% right in sign). RPBE met it. Trends between faces are barely tested. No measured case had a halogen, a precursor or a large ligand, or was on Mo or a silicide.", "A random 162 steps were searched again on PET-MAD alone, about three times as hard and from another seed. In rev-vdW-DF2 its top was over 0.1 eV lower (about 14% of a typical barrier) in 24, and that much higher in 11. Only 10 of the lower ones were converged saddles that lead to the products, and those were at most 0.5 eV lower.", "As a test of the program alone, VASP made r²SCAN+rVV10 single points on the same structures for 1099 steps of smaller fragments without spin. Its barriers differed from our DFT code's by a mean 0.004 eV (0.6% of their mean size), and by at most 0.03."], "outcome": "The top is a saddle that was converged on DFT's forces, with a negative curvature along its mode. DFT relaxations from its two sides gave the structures before and after it. Those could stop at 0.05 eV/Å, so either may be a shelf and no true minimum.", "top_above_the_reactants_eV": {"rev-vdW-DF2": 0.19, "r²SCAN+rVV10": 0.2, "optB88-vdW": 0.15, "RPBE": 0.04, "range": "0.16 eV, 110% of their mean size (0.05 eV without RPBE)"}, "reaction_energy_eV": {"rev-vdW-DF2": -0.84, "r²SCAN+rVV10": -0.93, "optB88-vdW": -0.76, "RPBE": -0.59, "range": "0.34 eV, 44% of their mean size (0.17 eV without RPBE)", "signs": "agree"}, "rates": {"about": "By transition-state theory, at kT/h over the highest in free energy of the top and the two sides, with no tunnelling, diffusion or count of equivalent paths. Where two fragments meet, a constant is per site, and is to be multiplied by both coverages. The adsorbate's atoms vibrate harmonically on a rigid slab, with imaginary modes and those under 50 cm⁻¹ raised to that, which understates the entropy of what is loosely bound.", "°C": [200, 300, 400], "forward": {"rev-vdW-DF2_zero_point_change_to_the_top_eV": -0.09, "rev-vdW-DF2_prefactor_over_the_top_at_300_°C_per_s": "9.0e+12", "log10_rate_constant_per_s": {"rev-vdW-DF2": [11.8, 12.0, 12.2], "r²SCAN+rVV10": [11.8, 12.0, 12.2], "optB88-vdW": [12.2, 12.4, 12.5], "RPBE": [13.0, 13.1, 13.1], "range": [1.2, 1.1, 0.9], "range_without_RPBE": [0.4, 0.4, 0.3]}}, "backward": {"rev-vdW-DF2_zero_point_change_to_the_top_eV": 0.06, "rev-vdW-DF2_prefactor_over_the_top_at_300_°C_per_s": "3.4e+13", "log10_rate_constant_per_s": {"rev-vdW-DF2": [1.9, 4.0, 5.4], "r²SCAN+rVV10": [0.9, 3.1, 4.7], "optB88-vdW": [3.1, 5.0, 6.3], "RPBE": [5.8, 7.2, 8.3], "range": [4.9, 4.1, 3.6], "range_without_RPBE": [2.2, 1.9, 1.6]}}}, "in_rev-vdW-DF2": {"apart": {"CH3CH*": "C to 3 Mo; H to 1 Mo (×2); C to 1 Mo", "CH2CH*": "C to 3 Mo (×2); H to 1 Mo (×2)", "H*": "H to 2 Mo"}, "along_the_path": {"before": {"eV_against_the_top_on_the_structures_mesh": -0.13, "parting_C3–H4_Å": 1.18, "bonded": "C to 2 Mo; C to 1 Mo; H to 1 Mo"}, "top": {"eV_against_the_top_on_the_structures_mesh": 0.0, "parting_C3–H4_Å": 1.49, "bonded": "C to 2 Mo; C to 1 Mo; H to 1 Mo"}, "after": {"eV_against_the_top_on_the_structures_mesh": -0.44, "parting_C3–H4_Å": 2.39, "bonded": "C to 2 Mo; C to 1 Mo; H to 2 Mo"}}, "at_the_top": {"bonds_to_the_slab_Å": {"C1–Mo(s)": [2.11, 2.21], "C3–Mo(s)": [2.37], "H4–Mo(s)": [1.84]}, "own_bonds_Å": {"C1–H2": 1.11, "C1–C3": 1.45, "C3–H5": 1.1, "C3–H6": 1.1}, "bader_charge_e": -0.77, "bader_charges_e": {"C1": -0.57, "H2": 0.03, "C3": -0.12, "H4": -0.18, "H5": 0.04, "H6": 0.04}, "work_function_eV": {"clean": 4.45, "with_it": 4.29}, "d_band_centre_of_the_bonded_atoms_when_clean_eV": -0.15, "largest_move_of_a_slab_atom_Å": 0.12, "wavenumbers_cm-1": "877i 83 194 282 383 440 515 687 887 1027 1096 1151 1195 1415 1626 2904 2978 3041", "structure_Å": "C1 0.00 0.00 1.69; H2 0.84 0.69 1.89; C3 -1.20 0.32 2.43; H4 -2.18 1.14 1.67; H5 -1.13 1.06 3.23; H6 -1.90 -0.49 2.67; Mo(s) -1.38 0.65 0.09; Mo(s) 0.62 -1.26 0.12"}}, "run_times": ["a search for a fragment's poses with the learned potential PET-MAD (72 atoms): 114 s on 16 vCPUs (AMD EPYC).", "a search for a step's saddles with the learned potential PET-MAD (72 atoms): 481 s on 16 vCPUs (AMD EPYC).", "rev-vdW-DF2 search for a saddle and its ends in our DFT code, with the learned potential PET-MAD choosing the steps, 2 runs (72 atoms): 688 to 1,182 s each on 16 vCPUs (AMD EPYC, Intel Xeon).", "rev-vdW-DF2 relaxation of a slab in our DFT code (66 atoms): 29 s on 16 vCPUs (AMD EPYC).", "rev-vdW-DF2 single point on a slab in our DFT code, with a search for lower electronic states, 3 runs (66 to 72 atoms): 16 to 416 s each on 16 vCPUs (AMD EPYC).", "r²SCAN+rVV10 single point on a slab in our DFT code, with a search for lower electronic states, 2 runs (66 to 72 atoms): 117 to 285 s each on 16 vCPUs (AMD EPYC, Intel Xeon).", "optB88-vdW single point on a slab in our DFT code, with a search for lower electronic states, 2 runs (66 to 72 atoms): 36 to 54 s each on 16 vCPUs (AMD EPYC).", "RPBE single point on a slab in our DFT code, with a search for lower electronic states, 2 runs (66 to 72 atoms): 34 to 80 s each on 16 vCPUs (AMD EPYC, Intel Xeon).", "searches for saddles and their ends with a learned potential, and not DFT (72 atoms): 13 s on one shared H100.", "rev-vdW-DF2 force constants of an adsorbate by finite differences in our DFT code (72 atoms): 543 s on 16 vCPUs (AMD EPYC)."]}